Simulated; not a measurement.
{"formula": "Y4GaAl", "space_group": "C2/c", "property": "plasma frequency and Fermi velocity", "method": {"name": "r²SCAN", "program": "The DFT code and BoltzTraP2 26.3.1", "known_error": "In our tests on 28 metals, its plasma frequencies missed the measured ones by 13% in the median and were mostly too high, most of all in the magnets Fe and FeSn, at 1.7 and 2.6 times the measured."}, "notes": ["BoltzTraP2 interpolated the bands from 11361 irreducible k-points. The sums over the Fermi surface are at 300 K, without spin–orbit coupling. The plasma frequency is Drude's, unscreened. All electrons are taken to have one mean free path λ, which isn't calculated. Correlations that make electrons heavier are left out.", "These are the figures of the magnetic order that is given, and can change much with that order."], "caution": "The crystal's structure or ground state is in some doubt; see the notes after the results.", "values": {"plasma_frequency_eV": 2.17, "rms_fermi_velocity_1e5_m_per_s": 2.46, "resistivity_times_mean_free_path_1e-16_ohm_m2": 29.0, "lowest_plasma_frequency_eV": 1.62, "highest_plasma_frequency_eV": 2.96, "resistivity_times_mean_free_path_along_best_axis_1e-16_ohm_m2": 18.2, "resistivity_times_mean_free_path_along_worst_axis_1e-16_ohm_m2": 41.9, "spin_polarisation_of_current_percent": -12}, "structure": {"cell": {"a": 9.034, "b": 13.627, "c": 6.112, "beta": 116.6}, "sites": [["Y", "8f", 0.1227, 0.181, 0.0834], ["Y", "8f", 0.2016, 0.4293, 0.3034], ["Ga", "4e", 0, 0.0018, 0.25], ["Al", "4e", 0, 0.628, 0.25]], "relaxed_in": "r²SCAN", "starting_structure": "a calculated one from the Alexandria database"}, "ground_state": {"method": "r²SCAN", "program": "dft", "energy_above_hull_meV_per_atom": 85, "magnetic_order": "ferromagnetic", "kind_of_order_is_decided_in_this_method": false}, "notes_on_the_results": {"notes": ["The plasma frequency is 2.96 eV at 3° from c, 1.68 at 3° from the normal to the bc plane and 1.62 along b, with a root mean square of 2.17.", "The resistivity times λ is 18.2 × 10⁻¹⁶ Ω m² at 6° from c, 40.5 along b and 41.9 at 6° from the normal to the bc plane, with a harmonic mean of 29.0.", "The mean plasma frequency is 1.45 eV for the majority spin and 1.63 eV for the minority spin, which add in squares. In these sums the two spins have 0.50 and 0.34 states per eV and atom, with root-mean-square velocities of 2.12 and 2.88 × 10⁵ m/s. With one relaxation time, the current's spin polarisation is 12%, in favour of the minority spin.", "The remaining notes are on the crystal's structure and ground state.", "The magnetic order is undecided, since the lowest states are too close to rank with confidence. DFT often gives a metal weak moments that the real one lacks, so this one's may not be real."]}, "run_times": {"this_property": ["r²SCAN single point with band energies, 28 runs (12 atoms, 288 k-points, spin-polarised): from 44 s (bands at 320 k-points) to 4.3 min (bands at 874 k-points) on 16 vCPUs, summing to 50 min.", "BoltzTraP2, band interpolation and Boltzmann transport, 4 runs (12 atoms): from 4 s (18 bands, 74 irreducible k-points) to 14 s (19 bands, 1,433 irreducible k-points) on 4 vCPUs, summing to 27 s.", "BoltzTraP2, band interpolation and Boltzmann transport, 2 runs (12 atoms): 37 s (18 bands, 3,658 irreducible k-points) and 11 min (19 bands, 11,361 irreducible k-points) on 32 vCPUs.", "Together these used 20 vCPU-hours."]}}